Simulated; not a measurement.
{"formula": "BiPdSbO6", "space_group": "P-31c", "property": "band gap under pressure", "method": {"name": "r²SCAN, from cells of slightly less and more volume with the shape and atoms relaxed, at 0 K", "program": "dft", "known_error": "In our tests of r²SCAN on nine mostly stiff crystals without moments, the gap's dE/d ln V was on average 1.0 eV from the measured one and its dE/dP 7 meV per GPa, though a soft crystal's error per GPa can be many times that."}, "notes": ["The slopes leave out spin–orbit coupling, which can change them.", "The remaining notes are on the crystal's structure and ground state.", "In our tests on compounds of Rh, Ir, Pd, Pt or Au with oxygen or a halogen, the gap in r²SCAN was typically 30 to 50% narrower than HSE06's, which may itself be too wide."], "caution": "Some of these results are doubtful; see the notes after them.", "structure": {"cell": {"a": 5.239, "c": 9.979}, "sites": [["Bi", "2b", 0, 0, 0], ["Pd", "2c", "1/3", "2/3", 0.25], ["Sb", "2d", "2/3", "1/3", 0.25], ["O", "12i", 0.0008, 0.3648, 0.6404]], "relaxed_in": "r²SCAN", "starting_structure": "a calculated one from the Alexandria database"}, "values": {"gap_slope_with_pressure_meV_per_GPa": null, "gap_slope_with_log_volume_eV": null, "least_direct_gap_slope_with_log_volume_eV": null, "hydrostatic_bulk_modulus_GPa": 145}, "ground_state": {"method": "r²SCAN", "program": "dft", "energy_above_hull_meV_per_atom": 0, "band_gap_eV": 1.51, "band_gap_with_spin_orbit_eV": 1.42, "magnetic_order": "none"}, "notes_on_the_results": {"notes": ["With 2% less and more volume (steps of 0.02 in ln V), and the shape and atoms relaxed, the pressure changes by +3.03 and −2.78 GPa, which is a bulk modulus of 145 GPa. Each 1% of volume changes a by 0.20% and c by 0.60%.", "The r²SCAN gap changes by −59 meV when squeezed and by +43 meV when stretched. Those make no single slope. The squeezed side alone gives a dE/d ln V of 2.97 eV and the stretched side 2.15, and neither counts as a result.", "The least direct gap changes by −48 meV when squeezed and by +39 meV when stretched. Those make no single slope. The squeezed side alone gives a dE/d ln V of 2.39 eV and the stretched side 1.93, and neither counts as a result."]}, "run_times": {"this_property": ["r²SCAN relaxation in a fixed cell, 5 runs (18 atoms, 196 k-points): from 9 s (1 step) to 15 s (4 steps) on 16 vCPUs, summing to 55 s.", "r²SCAN single point with band energies, 3 runs (18 atoms, 48 k-points): from 11 s (bands at 30 k-points) to 11 s (bands at 32 k-points) on 4 vCPUs (AMD EPYC), summing to 33 s.", "Together these used 17 vCPU-minutes."]}}